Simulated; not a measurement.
{"formula": "LaIn4SnS8", "space_group": "R3m", "property": "plasma frequency and Fermi velocity", "method": {"name": "r²SCAN+rVV10", "program": "The DFT code and BoltzTraP2 26.3.1", "known_error": "In our tests on 28 metals, its plasma frequencies missed the measured ones by 13% in the median and were mostly too high, most of all in the magnets Fe and FeSn, at 1.7 and 2.6 times the measured."}, "notes": ["BoltzTraP2 interpolated the bands from 80 irreducible k-points. The sums over the Fermi surface are at 300 K, without spin–orbit coupling. The plasma frequency is Drude's, unscreened. All electrons are taken to have one mean free path λ, which isn't calculated. Correlations that make electrons heavier are left out."], "structure": {"cell": {"a": 7.696, "c": 21.282}, "sites": [["La", "3a", 0, 0, 0], ["In", "3a", 0, 0, 0.3744], ["In", "9b", 0.1671, 0.8329, 0.835], ["Sn", "3a", 0, 0, 0.6304], ["S", "3a", 0, 0, 0.2338], ["S", "3a", 0, 0, 0.7764], ["S", "9b", 0.159, 0.841, 0.0941], ["S", "9b", 0.1732, 0.8268, 0.5736]], "relaxed_in": "r²SCAN+rVV10", "starting_structure": "a calculated one from the Alexandria database"}, "values": {"plasma_frequency_eV": 1.97, "rms_fermi_velocity_1e5_m_per_s": 4.81, "resistivity_times_mean_free_path_1e-16_ohm_m2": 63.1, "lowest_plasma_frequency_eV": 1.54, "highest_plasma_frequency_eV": 2.64, "resistivity_times_mean_free_path_along_best_axis_1e-16_ohm_m2": 38.9, "resistivity_times_mean_free_path_along_worst_axis_1e-16_ohm_m2": 91.4}, "ground_state": {"method": "r²SCAN+rVV10", "program": "dft", "energy_above_hull_meV_per_atom": 135, "magnetic_order": "none"}, "notes_on_the_results": {"notes": ["The plasma frequency is 1.54 eV in the ab plane and 2.64 along c, with a root mean square of 1.97. On their own k-mesh, these sums have 0.17 states per eV and atom at the Fermi level.", "The resistivity times λ is 91.4 × 10⁻¹⁶ Ω m² in the ab plane and 38.9 along c, with a harmonic mean of 63.1."]}, "run_times": {"this_property": ["r²SCAN+rVV10 single point with band energies, 3 runs (14 atoms, 5×5×5 k-mesh): from 7 s (bands at 32 k-points) to 57 s (bands at 320 k-points) on 16 vCPUs, summing to 1.8 min.", "BoltzTraP2, band interpolation and Boltzmann transport, 2 runs (14 atoms, 3 bands): 2 s (32 irreducible k-points) and 2 s (80 irreducible k-points) on 4 vCPUs (AMD EPYC).", "Together these used 28 vCPU-minutes."]}}